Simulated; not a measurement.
{"formula": "Th2CuSi3", "space_group": "P-6m2", "property": "plasma frequency and Fermi velocity", "method": {"name": "r²SCAN", "program": "The DFT code and BoltzTraP2 26.3.1", "known_error": "In our tests on 28 metals, its plasma frequencies missed the measured ones by 13% in the median and were mostly too high, most of all in the magnets Fe and FeSn, at 1.7 and 2.6 times the measured."}, "notes": ["BoltzTraP2 interpolated the bands from 312 irreducible k-points. The sums over the Fermi surface are at 300 K, without spin–orbit coupling. The plasma frequency is Drude's, unscreened. All electrons are taken to have one mean free path λ, which isn't calculated. Correlations that make electrons heavier are left out."], "values": {"plasma_frequency_eV": 4.35, "rms_fermi_velocity_1e5_m_per_s": 6.25, "resistivity_times_mean_free_path_1e-16_ohm_m2": 17.1, "lowest_plasma_frequency_eV": 2.69, "highest_plasma_frequency_eV": 4.97, "resistivity_times_mean_free_path_along_best_axis_1e-16_ohm_m2": 13.6, "resistivity_times_mean_free_path_along_worst_axis_1e-16_ohm_m2": 35.1}, "structure": {"cell": {"a": 4.132, "c": 8.19}, "sites": [["Th", "2g", 0, 0, 0.2546], ["Cu", "1c", "1/3", "2/3", 0], ["Si", "1d", "1/3", "2/3", 0.5], ["Si", "1e", "2/3", "1/3", 0], ["Si", "1f", "2/3", "1/3", 0.5]], "relaxed_in": "r²SCAN", "starting_structure": "a calculated one from the Materials Project"}, "ground_state": {"method": "r²SCAN", "program": "dft", "energy_above_hull_meV_per_atom": 12, "magnetic_order": "none"}, "notes_on_the_results": {"notes": ["The plasma frequency is 4.97 eV in the ab plane and 2.69 along c, with a root mean square of 4.35. On their own k-mesh, these sums have 0.37 states per eV and atom at the Fermi level.", "The resistivity times λ is 13.6 × 10⁻¹⁶ Ω m² in the ab plane and 35.1 along c, with a harmonic mean of 17.1."]}, "run_times": {"this_property": ["r²SCAN single point with band energies, 2 runs (6 atoms, 500 k-points): 8 s (bands at 64 k-points) and 8 s (bands at 150 k-points) on 4 vCPUs (AMD EPYC).", "r²SCAN single point with band energies, 3 runs (6 atoms, 500 k-points): from 5 s (bands at 312 k-points) to 39 s (bands at 320 k-points) on 16 vCPUs, summing to 50 s.", "BoltzTraP2, band interpolation and Boltzmann transport, 3 runs (6 atoms): from 7 s (4 bands, 312 irreducible k-points) to 10 s (5 bands, 150 irreducible k-points) on 4 vCPUs (AMD EPYC), summing to 26 s.", "Together these used 16 vCPU-minutes."]}}